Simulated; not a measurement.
{"formula": "C12H12Cl4N2O2U", "space_group": "P-1", "property": "refractive index and optical absorption", "method": {"name": "r²SCAN+rVV10 by independent particles, moved to HSE06's gap, without excitons, local fields, phonons or spin–orbit coupling", "program": "dft", "known_error": "In our tests on three crystals of molecules or rare-gas atoms the refractive index was 6 to 9% too high, partly because their relaxed cells are denser than the measured ones."}, "notes": ["The onsets rest on HSE06's gap, which is too narrow in such crystals, and leave out excitons, which lower a real edge and so take back much of that error, or reverse it. In our two tests, that gap lay 0.3 and 0.4 eV above the measured edge of absorption.", "Coordinates of k are in the reciprocal axes of the conventional cell.", "The remaining notes are on the crystal's structure and ground state.", "In a crystal of molecules, the gap in r²SCAN+rVV10 was typically 35 to 45% narrower than by G₀W₀ in our tests.", "With spin–orbit coupling a gap in r²SCAN+rVV10 is usually too narrow, so it needn't be nearer the real one than the gap without."], "values": {"refractive_index_at_long_wavelengths": 1.89, "electronic_permittivity": 3.57, "refractive_index_at_589_nm": 2.01, "refractive_index_at_589_nm_by_polarisation": {"at 38° from c": 1.68, "at 32° from b": 1.94, "at 32° from a": 2.34}, "birefringence_at_long_wavelengths": 0.47, "birefringence_at_589_nm": 0.655, "abbe_number": 7.7, "onset_of_direct_absorption_at_1_per_μm_eV": 3.12, "onset_above_band_gap_eV": 0.0, "onset_of_direct_absorption_at_10_per_μm_eV": 3.12, "direct_absorption_at_589_nm_per_μm": 0, "efficiency_of_an_ideal_solar_cell_0.5_μm_thick_by_direct_absorption_percent": 3.3}, "structure": {"cell": {"a": 6.861, "b": 8.162, "c": 8.258, "alpha": 81.15, "beta": 74.78, "gamma": 65.74}, "sites": [["N", "2i", 0.4387, 0.3136, 0.7616], ["H", "2i", 0.1069, 0.7722, 0.5378], ["H", "2i", 0.1494, 0.3218, 0.4154], ["H", "2i", 0.2674, 0.5296, 0.914], ["H", "2i", 0.3322, 0.2534, 0.8202], ["H", "2i", 0.3869, 0.8978, 0.3947], ["H", "2i", 0.4672, 0.324, 0.2147], ["U", "1a", 0, 0, 0], ["C", "2i", 0.0998, 0.4579, 0.4512], ["C", "2i", 0.2393, 0.7013, 0.4371], ["C", "2i", 0.2595, 0.5386, 0.3837], ["C", "2i", 0.3922, 0.773, 0.3612], ["C", "2i", 0.4093, 0.471, 0.8146], ["C", "2i", 0.4425, 0.4512, 0.2578], ["O", "2i", 0.2217, 0.7979, 0.0366], ["Cl", "2i", 0.1632, 0.1962, 0.1147], ["Cl", "2i", 0.2351, 0.0384, 0.6939]], "relaxed_in": "r²SCAN+rVV10", "starting_structure": "a measured one from the Crystallography Open Database"}, "ground_state": {"method": "r²SCAN+rVV10", "program": "dft", "energy_above_hull_meV_per_atom": 175, "magnetic_order": "none"}, "notes_on_the_results": {"notes": ["Every transition is moved up by 0.67 eV, which makes the least direct gap 3.12 eV, as in HSE06. That is also its band gap.", "The transition across r²SCAN+rVV10's least direct gap, at the zone-boundary point k = (0, 0.5, 0), is allowed: its Kane energy 2|p|²/m is 2.05 eV, as a mean over polarisations. That is summed over the 2 transitions within about 0.03 eV of the lowest.", "Some polarisation reaches 1 per μm at 3.12 eV, and at 3.34 eV all of them do, a spread of 0.22 eV. The first polarisation lies at 25° from a and the last at 10° from c, 89° apart.", "Up to 10 eV, the mean ε₂, smoothed by 0.1 eV, has 5 peaks, of which the lowest in energy and the most prominent are 3.6 at 3.3 eV, 2.3 at 6.3 eV, 2.2 at 7.7 eV and 2.8 at 8.4 eV.", "Sunlight (AM1.5G) offers 1.3 mA/cm² above the band gap of 3.12 eV, of which a film 500 nm thick on a mirror, with no reflection at its front, absorbs 1.3. With only the radiative loss of a perfect absorber with that gap, a film's efficiency would be 3.3%.", "Local fields, which are strong in a molecule or a molecular ion, would lower the index most along its bonds, and can halve the birefringence, though they hardly changed a carbonate's. With an empty 5f shell, the real absorption can begin far under HSE06's gap. UO₃'s begins about 1 eV under it (Wei et al., Chem. Sci. 16, 6744, 2025), and uranyl salts absorb from 2.5 eV (Skrodzki et al., Sci. Rep. 8, 11629, 2018), though our HSE06 gives UO₂F₂ a gap of 5.0 eV. If p, d or f levels of uranium form a band edge, spin–orbit coupling mixes them, which can shrink the spread between polarisations. r²SCAN+rVV10 misplaces the f levels of uranium, so the transitions from or to them are unreliable.", "A uranyl group also absorbs light from about 2.5 eV (Skrodzki et al., 2018, Sci. Rep. 8, 11629), by an excitation within the group, which a band gap leaves out."]}, "run_times": {"this_property": ["HSE06 single point with band energies (33 atoms, 24 k-points, bands at 6 k-points): 3.3 min on 16 vCPUs (AMD EPYC).", "r²SCAN+rVV10 single point with independent-particle optics (33 atoms, 48 k-points, 165 bands, k·p interpolation between the k-points): 60 s on 16 vCPUs (Intel Xeon).", "r²SCAN+rVV10 single point with independent-particle optics (33 atoms, 48 k-points, 1 k-point for the optics, 58 empty bands): 54 s on 16 vCPUs (AMD EPYC).", "Together these used 83 vCPU-minutes."]}}